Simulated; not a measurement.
{"formula": "CuV2(PO4)3", "space_group": "C2", "property": "plasma frequency and Fermi velocity", "method": {"name": "r²SCAN+U (U = 1 eV on V)", "program": "The DFT code and BoltzTraP2 26.3.1", "known_error": "In our tests on 28 metals, its plasma frequencies missed the measured ones by 13% in the median and were mostly too high, most of all in the magnets Fe and FeSn, at 1.7 and 2.6 times the measured."}, "notes": ["BoltzTraP2 interpolated the bands from 366 irreducible k-points. The sums over the Fermi surface are at 300 K, without spin–orbit coupling. The plasma frequency is Drude's, unscreened. All electrons are taken to have one mean free path λ, which isn't calculated. Correlations that make electrons heavier are left out.", "These figures depend on the U, and this method can leave a real Mott insulator metallic.", "These are the figures of the magnetic order that is given, and can change much with that order.", "The remaining notes are on the crystal's structure and ground state.", "r²SCAN binds monovalent Cu in oxides too weakly against divalent Cu and the metal, by about 0.1 eV for each Cu atom in our test against measurement. So it makes Cu₂O unstable against CuO and Cu, though the real one is stable.", "r²SCAN+U can choose the wrong magnetic order, or give one to a crystal that really has none.", "With a U, an order of the d orbitals can distort a crystal far more than it really does."], "caution": "Some of these results are doubtful; see the notes after them.", "values": {"plasma_frequency_eV": 0.31, "rms_fermi_velocity_1e5_m_per_s": 0.48, "resistivity_times_mean_free_path_1e-16_ohm_m2": 261, "lowest_plasma_frequency_eV": 0.18, "highest_plasma_frequency_eV": 0.47, "resistivity_times_mean_free_path_along_best_axis_1e-16_ohm_m2": 130, "resistivity_times_mean_free_path_along_worst_axis_1e-16_ohm_m2": 603, "spin_polarisation_of_current_percent": 100}, "structure": {"cell": {"a": 14.668, "b": 8.534, "c": 8.323, "beta": 124.48}, "sites": [["Cu", "4c", 0.2491, 0, 0.2491], ["V", "4c", 0.1077, 0.4919, 0.3264], ["V", "4c", 0.1077, 0.9896, 0.824], ["P", "2a", 0, 0.2001, 0], ["P", "2b", 0, 0.2812, 0.5], ["P", "4c", 0.1445, 0.6334, 0.993], ["P", "4c", 0.1453, 0.8499, 0.4947], ["O", "4c", 0.0337, 0.898, 0.3142], ["O", "4c", 0.0351, 0.5817, 0.8111], ["O", "4c", 0.06, 0.1813, 0.6844], ["O", "4c", 0.0636, 0.2969, 0.1842], ["O", "4c", 0.0873, 0.0897, 0.0097], ["O", "4c", 0.0897, 0.3874, 0.5155], ["O", "4c", 0.1566, 0.5861, 0.18], ["O", "4c", 0.1571, 0.9037, 0.6815], ["O", "4c", 0.1583, 0.8127, 0.002], ["O", "4c", 0.16, 0.6719, 0.5126], ["O", "4c", 0.2343, 0.9261, 0.4759], ["O", "4c", 0.2364, 0.5593, 0.9787]], "relaxed_in": "r²SCAN+U (U = 1 eV on V)", "starting_structure": "a calculated one from the Materials Project"}, "ground_state": {"method": "r²SCAN+U", "program": "dft", "energy_above_hull_meV_per_atom": 24, "magnetic_order": "ferrimagnetic"}, "notes_on_the_results": {"notes": ["The plasma frequency is 0.47 eV at 17° from c, 0.21 at 17° from the normal to the bc plane and 0.18 along b, with a root mean square of 0.31.", "The resistivity times λ is 130 × 10⁻¹⁶ Ω m² at 16° from c, 466 at 16° from the normal to the bc plane and 603 along b, with a harmonic mean of 261.", "The mean plasma frequency is 0.31 eV for the majority spin and 0.00 eV for the minority spin, which add in squares. In these sums the two spins have 0.20 and 0.00 states per eV and atom. With one relaxation time, the current's spin polarisation is 100%, in favour of the majority spin.", "A plasma frequency under 0.2 eV may be mostly the k-mesh's noise.", "In this method it has few carriers, whose number rests on a slight overlap of the bands, so these figures are only rough.", "The remaining notes are on the crystal's structure and ground state.", "The crystal's relaxation began in space group R-3c with 36 atoms in the primitive cell, and didn't keep that symmetry.", "The crystal comes out as a metal with its U, which suits insulators: a U favours moments, and an order of charges or orbitals that would open a gap can be missed."]}, "run_times": {"this_property": ["r²SCAN+U single point with band energies, 5 runs (36 atoms, 6×6×6 k-mesh, spin-polarised): from 2.5 min (bands at 57 k-points) to 4.9 min (bands at 366 k-points) on 16 vCPUs (AMD EPYC), summing to 20 min.", "BoltzTraP2, band interpolation and Boltzmann transport, 3 runs (36 atoms, 8 bands): from 3 s (57 irreducible k-points) to 4 s (150 irreducible k-points) on 4 vCPUs (AMD EPYC), summing to 10 s.", "Together these used 5.3 vCPU-hours."]}}